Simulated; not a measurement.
{"formula": "RbI", "space_group": "Fm-3m", "property": "orbital make-up of the electronic states", "method": {"name": "r²SCAN+rVV10, with Löwdin's projections of the states", "program": "our DFT code", "known_error": "In our tests on 61 crystals, our DFT code and VASP agreed within 0.05 eV on a centre and 1 point on a share nine times in ten, but another choice of orbitals often changes a share by 10 to 60% of itself, and typically moves a centre by 0.1 eV, or by 0.3 for an early metal's d and 0.7 for a metal's p."}, "notes": ["Our DFT code projects the states on free atoms' orbitals, made orthogonal by Löwdin's method, and our own script averages over energy, so counts and shares are approximate.", "A shell's centre is the mean energy of the middle 80% of its filled states, over all its element's atoms, and its marks are the means around their 10% and 90% points. Its count includes its share of the bonds, so a formally empty shell has one too.", "Energies are from the valence-band top, and states are counted down to −17 eV. A shell may have gaps between its marks, so its centre is a mean and needn't be a level. Weight in a distant band can pull a mark far out, and the centre too.", "The shares of the highest filled and the lowest empty state are means over any states that are degenerate with them. Those within 0.3 eV can differ, since a flatter band nearby can outweigh that state.", "These states are calculated without spin–orbit coupling, which would split I 5p and Rb 4p.", "The remaining notes are on the crystal's structure and ground state.", "The gap of a halide in r²SCAN+rVV10 is typically 25 to 35% too narrow, by our tests.", "With spin–orbit coupling a gap in r²SCAN+rVV10 is usually too narrow, so it needn't be nearer the real one than the gap without."], "caution": "Some of these results are doubtful; see the notes after them.", "values": {"filled_shells": {"Rb 4p": {"electrons_per_atom": 6.0, "centre_eV": -9.37, "lower_mark_eV": -9.5, "upper_mark_eV": -9.2}, "I 5p": {"electrons_per_atom": 5.8, "centre_eV": -0.45, "lower_mark_eV": -0.9, "upper_mark_eV": -0.2}}, "shares_within_0.3_eV_of_the_valence_band_top_percent": {"I 5p": 98, "the rest": 2}, "shares_within_0.3_eV_of_the_conduction_band_bottom_percent": {"I 5p": 2, "the rest": 98}, "shares_of_the_highest_filled_state_percent": {"I 5p": 99, "the rest": 1}, "shares_of_the_lowest_empty_state_percent": {"the rest": 100}}, "structure": {"cell": {"a": 7.302}, "sites": [["Rb", "4a", 0, 0, 0], ["I", "4b", 0.5, 0.5, 0.5]], "relaxed_in": "r²SCAN+rVV10", "starting_structure": "a measured one from the Crystallography Open Database"}, "ground_state": {"method": "r²SCAN+rVV10", "program": "our DFT code", "energy_above_hull_meV_per_atom": 0, "magnetic_order": "none"}, "notes_on_the_results": {"notes": ["The highest energy at which Rb 4p holds most of the states is −9.11 eV, and the next band begins 7.95 eV above that.", "The rest of the states lies in shells that aren't named, such as most elements' outer s, or in no orbital, as between the atoms. At the conduction-band bottom it is so large that the named shells are a poor description. Most metals' empty p shells aren't projected on, so their neighbours' counts and shares take in part of that weight."]}, "run_times": {"this_property": ["Our DFT code, r²SCAN+rVV10 single point with density of states (2 atoms, 6×6×6 k-mesh, 13×13×13 k-mesh for the density of states): 6 s on 4 vCPUs (AMD EPYC)."]}}